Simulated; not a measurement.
{"formula": "Ta4Rh5As5", "space_group": "I-4", "property": "electric field gradients and quadrupole couplings", "method": {"name": "r²SCAN", "program": "dft", "known_error": "In our tests on 74 crystals, 83 quadrupole couplings of various elements lay typically 10% from the measured ones, and within 25% four times in five, though small ones can be far off."}, "notes": ["The gradients are for atoms at rest. Vzz is the tensor's principal value of largest size. A coupling is the size of eQVzz/h, for the isotope's tabulated quadrupole moment Q (Stone, IAEA, INDC(NDS)-0833, 2021). A site's number counts its element's sites in the structure's order.", "Spin–orbit coupling is left out, which can move the gradients at and beside Ta. In our tests it moved some heavy elements' by next to nothing, and Bi's in Bi₂Se₃ by over half.", "The remaining notes are on the crystal's structure and ground state.", "The gap in r²SCAN is typically 20 to 30% too narrow, by our tests."], "caution": "Some of these results are doubtful; see the notes after them.", "values": {"sites": {"Ta": {"Vzz_1e21_V_per_m2": 3.06, "asymmetry": 0.93, "isotope": "181Ta", "quadrupole_coupling_size_MHz": 234, "highest_NQR_line_MHz": 45.5}, "Rh1": {"Vzz_1e21_V_per_m2": -0.64, "asymmetry": 0.0}, "Rh2": {"Vzz_1e21_V_per_m2": -3.05, "asymmetry": 0.27}, "As1": {"Vzz_1e21_V_per_m2": -1.93, "asymmetry": 0.0, "Vzz_axis": "along c", "isotope": "75As", "quadrupole_coupling_size_MHz": 14.5, "highest_NQR_line_MHz": 7.27}, "As2": {"Vzz_1e21_V_per_m2": -4.91, "asymmetry": 0.88, "Vzz_axis": "at 90° to its shortest bond (to Rh)", "isotope": "75As", "quadrupole_coupling_size_MHz": 36.9, "highest_NQR_line_MHz": 20.7}}}, "structure": {"cell": {"a": 9.305, "c": 5.973}, "sites": [["Ta", "8g", 0.0989, 0.2005, 0.2516], ["Rh", "2a", 0, 0, 0], ["Rh", "8g", 0.1066, 0.7114, 0.4859], ["As", "2c", 0, 0.5, 0.25], ["As", "8g", 0.0935, 0.2103, 0.7533]], "relaxed_in": "r²SCAN", "starting_structure": "a calculated one from the Open Quantum Materials Database"}, "ground_state": {"method": "r²SCAN", "program": "dft", "energy_above_hull_meV_per_atom": 38, "magnetic_order": "none"}, "notes_on_the_results": {"notes": ["By Löwdin's projections, As1's p orbital along the axis of Vzz holds 1.31 electrons, and the two across it 1.26 each on average; As2's p orbital along the axis of Vzz holds 1.29 electrons, and the two across it 1.22 each on average. These counts move charge from anions to cations, so they compare only between sites with like neighbours, and to about 0.03 electron. In our tests an imbalance of under 0.2 electron followed the gradient poorly.", "Where the asymmetry is near 1, Vzz's sign and axis say little."]}, "run_times": {"this_property": ["r²SCAN single point with electric field gradients (14 atoms, 160 k-points): 49 s on 4 vCPUs (Intel Xeon).", "r²SCAN single point (14 atoms, 160 k-points): 65 s on 4 vCPUs (Intel Xeon).", "Together these used 7.6 vCPU-minutes."]}}